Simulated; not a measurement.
{"formula": "MgGa4O7", "space_group": "C2/c", "property": "point defect", "of": {"defect": "Si on Ga's site", "site": ["Ga", "8f", 0.1465, 0.0836, 0.8319]}, "method": {"name": "HSE06 supercell at one k-point, with the atoms held where r²SCAN left them after a search in PBEsol, and corrected for its size", "program": "VASP 6.6.1, with our DFT code for the band gap and the permittivities, and pydefect 0.10.1 for the correction"}, "notes": ["Charges from +1 to −1 were calculated, in a supercell of 96 atoms whose images lie 10.4 Å apart. There, at one mean-value k-point, away from Γ, VASP relaxed twelve defect structures with PBEsol, and then, with r²SCAN, the best at each charge that the defect held. A relaxation stops, often at its first step in the second functional, once it is predicted to gain under 4 meV more in the first or 8 meV in the second, and that gain is counted. One that runs out of steps may have up to 50 meV left. The size correction (after Kumagai and Oba) uses a static permittivity of 6 to 26 by axis. Of two sites it is on the one that is lowest at a charge of +1, by 0.42 eV in PBEsol. Its other charges were started only there, and on another site its levels may differ.", "Only the nearest neighbours are listed, so longer bonds may be left out.", "The remaining notes are on the crystal's structure and ground state.", "The gap in r²SCAN is typically 20 to 30% too narrow, by our tests."], "caution": "Some of these results are doubtful; see the notes after them.", "values": {"host_band_gap_eV": 4.5, "stable_charges": [1, 0], "transition_levels": [{"charges": "+1/0", "above_valence_band_eV": 4.47, "below_conduction_band_eV": 0.04, "kind": "shallow donor"}]}, "structure": {"cell": {"a": 12.581, "b": 8.856, "c": 5.471, "beta": 104.97}, "sites": [["Mg", "4e", 0, 0.2194, 0.25], ["Ga", "8f", 0.1212, 0.4359, 0.7133], ["Ga", "8f", 0.1465, 0.0836, 0.8319], ["O", "4e", 0, 0.4541, 0.25], ["O", "8f", 0.1014, 0.2414, 0.6141], ["O", "8f", 0.1053, 0.0849, 0.1302], ["O", "8f", 0.1994, 0.4364, 0.0553]], "relaxed_in": "r²SCAN", "starting_structure": "a guess, made by putting other elements into another crystal's structure, and relaxing or resizing it with learned potentials"}, "ground_state": {"method": "r²SCAN", "program": "our DFT code", "energy_above_hull_meV_per_atom": 41, "magnetic_order": "none"}, "notes_on_the_results": {"notes": ["VASP then ran HSE06 on three of the defect's structures and on the perfect cell, with the atoms held. Those are the states that were stable in r²SCAN or might become so, and the hybrid hasn't tested any other charge. The valence-band top is the perfect cell's highest level, moved by r²SCAN's step from its k-point to the true top, and the gap of 4.5 eV is HSE06's by our DFT code.", "As the Fermi level rises through the gap, the defect's charge goes from +1 to 0. (+1/0) is shallow: no deeper state of its electron was found, and a hydrogen-like model with a calculated band mass of 0.33 free-electron masses binds it by roughly 0.037 eV. No negative state was found to be stable in the gap (though the crossing (+1/−1) lies only 0.29 eV inside the conduction band).", "Counting from the valence-band top, the study from r²SCAN's energies, in the same gap, has (+1/0) shallow, about 0.037 eV from the conduction-band bottom by a hydrogen-like model.", "At a charge of +1, it has 4 O at 1.64 to 1.67 Å, where Ga had 4 O at 1.83 to 1.88 Å.", "In HSE06 some of the charge is in a band at a charge of 0, so that state is left out.", "At a charge of −1 the extra electrons spread widely from each of the search's usual starting structures that settled in PBEsol, whose conduction band lies too low. So four distorted starting structures were relaxed again at a k-point where that band lies 0.85 eV higher. The lowest structure that kept those electrons localised was relaxed in r²SCAN at the usual k-point, and kept them there too.", "These further numbers aren't settled. A state at a charge of 0 isn't counted, since some of the charge is in a band. If it is counted, then by HSE06's own states, at +1, 0 and −1, (+1/0) lies 0.50 eV inside the conduction band. The energy of so spread an electron depends on the cell. At its one k-point, the perfect crystal's lowest empty level lies 0.66 eV above the conduction-band bottom, and the electron gains up to 0.11 eV by exchange with itself.", "A shallow level's depth isn't the hybrid's own, since the model takes its mass and permittivity from the study in r²SCAN. HSE06 often makes so wide a gap too narrow, by a few tenths of an eV or, in the widest, by over 2 eV, so levels may lie further from one edge or both than is given, and one just inside the true gap may be missed."], "on_the_method": {"known_error": "Twenty donors' levels were 0.13 eV from measured ones on average, but the eight deeper than 0.1 eV were 0.3 off and the worst 1.2."}}, "run_times": {"this_property": ["Our DFT code, r²SCAN single point (24 atoms, 36 k-points): 10 s on 4 vCPUs (Intel Xeon).", "Our DFT code, HSE06 single point with band energies (24 atoms, 30 k-points, bands at 2 k-points): 93 s on 16 vCPUs (Intel Xeon).", "Our DFT code, r²SCAN single point with band energies (24 atoms, 64 k-points, bands at 4 k-points): 21 s on 4 vCPUs (Intel Xeon).", "Our DFT code, r²SCAN DFPT Γ-point phonons, permittivity and Born charges with their ground state (24 atoms, 36 k-points, further k-points of its own for the field's response): 65 s on 16 vCPUs (AMD EPYC).", "pydefect, finite-size charge corrections, 14 runs: 2 to 4 s each on 4 vCPUs (AMD EPYC), summing to 48 s.", "Its runs, timed or not, include those on the perfect crystal, and the semilocal search for the defect's structures."]}}